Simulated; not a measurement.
{"formula": "BaTi4O9", "space_group": "Pmmn", "property": "relaxed structure and ground state", "method": {"name": "LDA", "program": "dft", "in_general": "The crystal is relaxed with density functional theory in a plane-wave PAW code, using LDA, the local density approximation, with spin. DFT starts from a learned potential's guess (PET-MAD or PET-OMat) where that lies near the starting structure, and from the starting structure too where the guess goes far. A few collinear magnetic orders are tried wherever a moment survives, and the relaxation keeps the starting symmetry unless such an order lowers it. All this is at 0 K, for perfectly ordered crystals, without zero-point energy, spin–orbit coupling, a Hubbard U or long-range dispersion forces.", "caveats": ["Its PAW files were made for PBE, and in tests two programs' LDA formation energies typically differed by 0.01 eV per atom, and by 0.02 in oxides."]}, "structure": {"origin_choice": 2, "cell": {"a": 3.738, "b": 14.369, "c": 6.23}, "sites": [["Ba", "2a", 0.25, 0.25, 0.2121], ["Ti", "4e", 0.25, 0.5381, 0.6927], ["Ti", "4e", 0.25, 0.6284, 0.2469], ["O", "2b", 0.25, 0.75, 0.1558], ["O", "4e", 0.25, 0.0104, 0.3514], ["O", "4e", 0.25, 0.0995, 0.7582], ["O", "4e", 0.25, 0.5948, 0.9399], ["O", "4e", 0.25, 0.6528, 0.545]], "relaxed_in": "LDA", "starting_structure": "a calculated one from the Materials Project", "before_relaxation": {"space_group": "Pmmn", "origin_choice": 2, "cell": {"a": 3.797, "b": 14.599, "c": 6.331}, "sites": [["Ba", "2a", 0.25, 0.25, 0.2123], ["Ti", "4e", 0.25, 0.5378, 0.6934], ["Ti", "4e", 0.25, 0.628, 0.2461], ["O", "2b", 0.25, 0.75, 0.1608], ["O", "4e", 0.25, 0.0104, 0.3493], ["O", "4e", 0.25, 0.0991, 0.7593], ["O", "4e", 0.25, 0.5957, 0.9381], ["O", "4e", 0.25, 0.6509, 0.5425]]}}, "values": {"volume_Å3_per_atom": 11.95, "density_g_per_cm3": 4.69, "formation_energy_eV_per_atom": -3.434, "band_gap_eV": 2.88, "least_direct_gap_eV": 3.1, "magnetic_order": "none"}, "notes_on_the_results": {"notes": ["Relaxed BaTi₄O₉: space group Pmmn, 28 atoms in the primitive cell, 11.95 Å³ per atom, 4.69 g/cm³", "Neighbours: Ba has 10 O (4 at 2.78, 2 at 2.96 and 4 at 3.06 Å) [4 more O at 3.55 to 3.56 Å]. Ti1 and Ti2 have 6 O at 1.74 to 2.24 Å [TiO₆ octahedron, uneven bonds, angles 78 to 106°]. O1 has 2 Ti at 1.84 Å (144° apart) and 2 Ba at 2.96 Å. O2 has 4 Ti (2 at 1.93, 1 at 2.10 and 1 at 2.24 Å). O3 has 3 Ti (2 at 1.91 and 1 at 2.02 Å). O4 has 2 Ti at 1.74 and 1.97 Å (166° apart) and 2 Ba at 3.06 Å. O5 has 2 Ti at 1.89 Å (108° apart) and 2 Ba at 2.78 Å. The shortest Ti–Ti distance is 3.06 Å, Ba–Ti 3.62 Å and Ba–Ba 3.74 Å.", "Formation energy: −3.434 eV per atom, from bcc Ba (space group Im-3m), ω-Ti (space group P6/mmm; LDA puts this form 24 meV per atom lower than hcp Ti) and O₂ molecules.", "Magnetism: no moments survive from a start with parallel spins.", "Band gap (LDA): 2.88 eV, indirect, from the zone-boundary point k = (0.5, 0.5, 0.5) to Γ. The least direct gap is 3.10 eV, at Γ. Here k is in the reciprocal axes of the conventional cell."]}, "run_times": {"this_calculation": ["LDA single point, 2 runs (28 atoms): 14 s (24 k-points, spin-polarised) and 16 s (112 k-points) on 4 vCPUs (AMD EPYC).", "LDA relaxation (28 atoms, 24 k-points, 7 steps): 17 s on 4 vCPUs (AMD EPYC).", "LDA single point with band energies (28 atoms, 24 k-points, bands at 57 k-points): 13 s on 16 vCPUs (AMD EPYC).", "LDA single point with band energies (28 atoms, 24 k-points, bands at 15 k-points): 10 s on 4 vCPUs (AMD EPYC).", "Together these used 7.3 vCPU-minutes."]}}